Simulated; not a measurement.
{"material": "amorphous Nb₀.₇Si₀.₃O₁.₇₁N₀.₄₃ on GaN", "family": "amorphous insulators on GaN and silicon carbide", "design": {"channel": "GaN", "host": "Nb", "guest": "Si", "share": 0.3, "nitrogen": 0.2}, "what": "one periodic stack of amorphous Nb₀.₇Si₀.₃O₁.₇₁N₀.₄₃ and GaN(0001), with two interfaces", "formula": "Ga120Nb25H18N137O68Si11", "method": "Quenched from the melt with the learned potential PET-MAD, and partly relaxed in r²SCAN with the channel's inner planes held. The barriers use this stack's line-up, HSE06 edges for the channel, and dielectric-dependent PBE0 edges for the vibrating glass. The channel is two mirrored halves, whose backs are capped with hydrogen and face each other across a gap.", "check_against_measurements": {"summary": "Barriers for holes were compared with 18 photoemission values from three groups, mostly of simple oxides on GaN. A change of insulator within one group's values was 0.63 eV off, against 1.03 eV for predicting no change, but among the metal oxides alone it was hardly better than predicting no change. Barriers for electrons failed the same check (1.6 eV off, no better than no change), and oxynitrides, the interface's own dipole and the other properties are unchecked.", "properties": {"barrier for holes": {"bar": "missed, with an error in a change of 0.63 eV, where 0.5 was allowed and predicting no change gives 1.03", "least_change_taken_as_resolved": "0.65 eV"}}, "failed": {"barrier for electrons": "an error in a change of 1.63 eV, against a bar of 0.50 and 1.60 for predicting no change"}}, "known_limit": "Against 12 measured cases on GaN and SiC, ten of this method's conduction edges were within about 0.8 eV, as often high as low. MgO's was about 3 eV too low, and that of an oxide of Al and Ti 1.5 eV too high. So a change in the barrier for electrons between insulators was no better than predicting none.", "caveats": ["By our own rule, a cell is partly crystallised if its cations' strongest Bragg peak is over half a perfect crystal's. Glassy ones have 0.15 to 0.4 of it, and some lie between.", "The hybrid's gaps of these glasses can miss those of real films by about 2 eV either way. Silica's is 9.9 eV against a measured 8.9 (Afanas'ev and Stesmans, 2000), and MgO's barriers on GaN are 2.3 eV for holes and 0.1 for electrons, against a measured 1.2 and 2.8 (Supardan and colleagues, 2019)."], "quench_ps": 13.8, "partly_crystallised": false, "strongest_bragg_peak_of_the_cations": 0.193, "barriers_ev": {"electrons": 0.842, "holes": 0.502}, "r2scan_gap_at_one_k_point_ev": 2.375, "largest_force_left_ev_angstrom": 0.199, "structure_from_learned_potential": {"lattice_angstrom": [[9.567, 5.524, 0.0], [-9.567, 5.524, 0.0], [0.0, 0.0, 47.551]], "sites_fractional": [["Ga", 0.9965, 0.502, 0.5887], ["Ga", 0.1635, 0.8356, 0.5887], ["Ga", 0.999, 0.0003, 0.5912], ["Ga", 0.1698, 0.3343, 0.5868], ["Ga", 0.3307, 0.6815, 0.593], ["Ga", 0.3306, 0.1629, 0.5897], ["Ga", 0.4945, 0.4992, 0.5887], ["Ga", 0.667, 0.8356, 0.5882], ["Ga", 0.5036, 0.0051, 0.5878], ["Ga", 0.6649, 0.3333, 0.589], ["Ga", 0.8315, 0.6663, 0.5903], ["Ga", 0.8355, 0.1672, 0.5907], ["N", 0.1632, 0.6673, 0.5763], ["N", 0.3342, 0.0005, 0.5755], ["N", 0.1654, 0.1631, 0.5757], ["N", 0.3334, 0.5113, 0.5775], ["N", 0.5002, 0.8359, 0.5766], ["N", 0.4975, 0.334, 0.5765], ["N", 0.663, 0.6648, 0.5765], ["N", 0.834, 0.0025, 0.5759], ["N", 0.6739, 0.1723, 0.5757], ["N", 0.8296, 0.5008, 0.5754], ["N", 0.9946, 0.8332, 0.5766], ["N", 0.0003, 0.3349, 0.5771], ["Ga", 0.1668, 0.6667, 0.5355], ["Ga", 0.3334, 0.0002, 0.535], ["Ga", 0.1662, 0.1648, 0.5351], ["Ga", 0.3339, 0.503, 0.5357], ["Ga", 0.4996, 0.833, 0.5354], ["Ga", 0.4998, 0.3332, 0.5353], ["Ga", 0.6668, 0.6663, 0.5353], ["Ga", 0.8341, 0.0009, 0.5354], ["Ga", 0.6685, 0.1678, 0.535], ["Ga", 0.8327, 0.5003, 0.535], ["Ga", 0.9989, 0.8334, 0.5356], ["Ga", 0.999, 0.3331, 0.5355], ["N", 0.0, 0.5, 0.522], ["N", 0.1667, 0.8333, 0.522], ["N", 0.0, 0.0, 0.522], ["N", 0.1667, 0.3333, 0.522], ["N", 0.3333, 0.6667, 0.522], ["N", 0.3333, 0.1667, 0.522], ["N", 0.5, 0.5, 0.522], ["N", 0.6667, 0.8333, 0.522], ["N", 0.5, 0.0, 0.522], ["N", 0.6667, 0.3333, 0.522], ["N", 0.8333, 0.6667, 0.522], ["N", 0.8333, 0.1667, 0.522], ["Ga", 0.0, 0.5, 0.4808], ["Ga", 0.1667, 0.8333, 0.4808], ["Ga", 0.0, 0.0, 0.4808], ["Ga", 0.1667, 0.3333, 0.4808], ["Ga", 0.3333, 0.6667, 0.4808], ["Ga", 0.3333, 0.1667, 0.4808], ["Ga", 0.5, 0.5, 0.4808], ["Ga", 0.6667, 0.8333, 0.4808], ["Ga", 0.5, 0.0, 0.4808], ["Ga", 0.6667, 0.3333, 0.4808], ["Ga", 0.8333, 0.6667, 0.4808], ["Ga", 0.8333, 0.1667, 0.4808], ["N", 0.1667, 0.6667, 0.4674], ["N", 0.3333, 1.0, 0.4674], ["N", 0.1667, 0.1667, 0.4674], ["N", 0.3333, 0.5, 0.4674], ["N", 0.5, 0.8333, 0.4674], ["N", 0.5, 0.3333, 0.4674], ["N", 0.6667, 0.6667, 0.4674], ["N", 0.8333, 1.0, 0.4674], ["N", 0.6667, 0.1667, 0.4674], ["N", 0.8333, 0.5, 0.4674], ["N", 0.0, 0.8333, 0.4674], ["N", 1.0, 0.3333, 0.4674], ["Ga", 0.1667, 0.6667, 0.4262], ["Ga", 0.3333, 1.0, 0.4262], ["Ga", 0.1667, 0.1667, 0.4262], ["Ga", 0.3333, 0.5, 0.4262], ["Ga", 0.5, 0.8333, 0.4262], ["Ga", 0.5, 0.3333, 0.4262], ["Ga", 0.6667, 0.6667, 0.4262], ["Ga", 0.8333, 1.0, 0.4262], ["Ga", 0.6667, 0.1667, 0.4262], ["Ga", 0.8333, 0.5, 0.4262], ["Ga", 0.0, 0.8333, 0.4262], ["Ga", 1.0, 0.3333, 0.4262], ["N", 0.0, 0.5, 0.4127], ["N", 0.1667, 0.8333, 0.4127], ["N", 0.0, 0.0, 0.4127], ["N", 0.1667, 0.3333, 0.4127], ["N", 0.3333, 0.6667, 0.4127], ["N", 0.3333, 0.1667, 0.4127], ["N", 0.5, 0.5, 0.4127], ["N", 0.6667, 0.8333, 0.4127], ["N", 0.5, 0.0, 0.4127], ["N", 0.6667, 0.3333, 0.4127], ["N", 0.8333, 0.6667, 0.4127], ["N", 0.8333, 0.1667, 0.4127], ["Ga", 0.0, 0.5, 0.3716], ["Ga", 0.1667, 0.8333, 0.3716], ["Ga", 0.0, 0.0, 0.3716], ["Ga", 0.1667, 0.3333, 0.3716], ["Ga", 0.3333, 0.6667, 0.3716], ["Ga", 0.3333, 0.1667, 0.3716], ["Ga", 0.5, 0.5, 0.3716], ["Ga", 0.6667, 0.8333, 0.3716], ["Ga", 0.5, 0.0, 0.3716], ["Ga", 0.6667, 0.3333, 0.3716], ["Ga", 0.8333, 0.6667, 0.3716], ["Ga", 0.8333, 0.1667, 0.3716], ["N", 0.1667, 0.6667, 0.3581], ["N", 0.3333, 1.0, 0.3581], ["N", 0.1667, 0.1667, 0.3581], ["N", 0.3333, 0.5, 0.3581], ["N", 0.5, 0.8333, 0.3581], ["N", 0.5, 0.3333, 0.3581], ["N", 0.6667, 0.6667, 0.3581], ["N", 0.8333, 1.0, 0.3581], ["N", 0.6667, 0.1667, 0.3581], ["N", 0.8333, 0.5, 0.3581], ["N", 0.0, 0.8333, 0.3581], ["N", 1.0, 0.3333, 0.3581], ["H", 0.3333, 1.0, 0.3367], ["H", 0.1667, 0.1667, 0.3367], ["H", 0.3333, 0.5, 0.3367], ["H", 0.5, 0.8333, 0.3367], ["H", 0.6667, 0.6667, 0.3367], ["H", 0.6667, 0.1667, 0.3367], ["H", 0.8333, 0.5, 0.3367], ["H", 0.0, 0.8333, 0.3367], ["H", 1.0, 0.3333, 0.3367], ["Ga", 0.003, 0.5036, 0.0016], ["Ga", 0.1702, 0.8374, 0.998], ["Ga", 0.0024, 0.0016, 0.9991], ["Ga", 0.1636, 0.3327, 0.0035], ["Ga", 0.3332, 0.6685, 0.0017], ["Ga", 0.3349, 0.1686, 0.0022], ["Ga", 0.4977, 0.4974, 0.0011], ["Ga", 0.669, 0.8315, 0.0014], ["Ga", 0.5015, 0.0006, 0.9993], ["Ga", 0.6678, 0.3407, 0.9981], ["Ga", 0.8393, 0.6696, 0.0013], ["Ga", 0.831, 0.1658, 0.9986], ["N", 0.1681, 0.6718, 0.0143], ["N", 0.3358, 0.0003, 0.0135], ["N", 0.1646, 0.1658, 0.0148], ["N", 0.3325, 0.502, 0.0144], ["N", 0.5043, 0.835, 0.0135], ["N", 0.5021, 0.3341, 0.0143], ["N", 0.6674, 0.6629, 0.0136], ["N", 0.8356, 0.0019, 0.0128], ["N", 0.6668, 0.1711, 0.0116], ["N", 0.8345, 0.5013, 0.0137], ["N", 0.0048, 0.8376, 0.0136], ["N", 0.9946, 0.3323, 0.0135], ["Ga", 0.1669, 0.6681, 0.0548], ["Ga", 0.3334, 0.9991, 0.0544], ["Ga", 0.166, 0.1656, 0.0553], ["Ga", 0.3337, 0.5008, 0.0552], ["Ga", 0.5008, 0.834, 0.0547], ["Ga", 0.5009, 0.3333, 0.0549], ["Ga", 0.6669, 0.6658, 0.0548], ["Ga", 0.8345, 0.0009, 0.0542], ["Ga", 0.6665, 0.1676, 0.0536], ["Ga", 0.8329, 0.4997, 0.0546], ["Ga", 0.0017, 0.8345, 0.0544], ["Ga", 0.9984, 0.3329, 0.0548], ["N", 0.0, 0.5, 0.0681], ["N", 0.1667, 0.8333, 0.0681], ["N", 0.0, 0.0, 0.0681], ["N", 0.1667, 0.3333, 0.0681], ["N", 0.3333, 0.6667, 0.0681], ["N", 0.3333, 0.1667, 0.0681], ["N", 0.5, 0.5, 0.0681], ["N", 0.6667, 0.8333, 0.0681], ["N", 0.5, 0.0, 0.0681], ["N", 0.6667, 0.3333, 0.0681], ["N", 0.8333, 0.6667, 0.0681], ["N", 0.8333, 0.1667, 0.0681], ["Ga", 0.0, 0.5, 0.1092], ["Ga", 0.1667, 0.8333, 0.1092], ["Ga", 0.0, 0.0, 0.1092], ["Ga", 0.1667, 0.3333, 0.1092], ["Ga", 0.3333, 0.6667, 0.1092], ["Ga", 0.3333, 0.1667, 0.1092], ["Ga", 0.5, 0.5, 0.1092], ["Ga", 0.6667, 0.8333, 0.1092], ["Ga", 0.5, 0.0, 0.1092], ["Ga", 0.6667, 0.3333, 0.1092], ["Ga", 0.8333, 0.6667, 0.1092], ["Ga", 0.8333, 0.1667, 0.1092], ["N", 0.1667, 0.6667, 0.1227], ["N", 0.3333, 1.0, 0.1227], ["N", 0.1667, 0.1667, 0.1227], ["N", 0.3333, 0.5, 0.1227], ["N", 0.5, 0.8333, 0.1227], ["N", 0.5, 0.3333, 0.1227], ["N", 0.6667, 0.6667, 0.1227], ["N", 0.8333, 1.0, 0.1227], ["N", 0.6667, 0.1667, 0.1227], ["N", 0.8333, 0.5, 0.1227], ["N", 0.0, 0.8333, 0.1227], ["N", 1.0, 0.3333, 0.1227], ["Ga", 0.1667, 0.6667, 0.1639], ["Ga", 0.3333, 1.0, 0.1639], ["Ga", 0.1667, 0.1667, 0.1639], ["Ga", 0.3333, 0.5, 0.1639], ["Ga", 0.5, 0.8333, 0.1639], ["Ga", 0.5, 0.3333, 0.1639], ["Ga", 0.6667, 0.6667, 0.1639], ["Ga", 0.8333, 1.0, 0.1639], ["Ga", 0.6667, 0.1667, 0.1639], ["Ga", 0.8333, 0.5, 0.1639], ["Ga", 0.0, 0.8333, 0.1639], ["Ga", 1.0, 0.3333, 0.1639], ["N", 0.0, 0.5, 0.1773], ["N", 0.1667, 0.8333, 0.1773], ["N", 0.0, 0.0, 0.1773], ["N", 0.1667, 0.3333, 0.1773], ["N", 0.3333, 0.6667, 0.1773], ["N", 0.3333, 0.1667, 0.1773], ["N", 0.5, 0.5, 0.1773], ["N", 0.6667, 0.8333, 0.1773], ["N", 0.5, 0.0, 0.1773], ["N", 0.6667, 0.3333, 0.1773], ["N", 0.8333, 0.6667, 0.1773], ["N", 0.8333, 0.1667, 0.1773], ["Ga", 0.0, 0.5, 0.2185], ["Ga", 0.1667, 0.8333, 0.2185], ["Ga", 0.0, 0.0, 0.2185], ["Ga", 0.1667, 0.3333, 0.2185], ["Ga", 0.3333, 0.6667, 0.2185], ["Ga", 0.3333, 0.1667, 0.2185], ["Ga", 0.5, 0.5, 0.2185], ["Ga", 0.6667, 0.8333, 0.2185], ["Ga", 0.5, 0.0, 0.2185], ["Ga", 0.6667, 0.3333, 0.2185], ["Ga", 0.8333, 0.6667, 0.2185], ["Ga", 0.8333, 0.1667, 0.2185], ["N", 0.1667, 0.6667, 0.2319], ["N", 0.3333, 1.0, 0.2319], ["N", 0.1667, 0.1667, 0.2319], ["N", 0.3333, 0.5, 0.2319], ["N", 0.5, 0.8333, 0.2319], ["N", 0.5, 0.3333, 0.2319], ["N", 0.6667, 0.6667, 0.2319], ["N", 0.8333, 1.0, 0.2319], ["N", 0.6667, 0.1667, 0.2319], ["N", 0.8333, 0.5, 0.2319], ["N", 0.0, 0.8333, 0.2319], ["N", 1.0, 0.3333, 0.2319], ["H", 0.3333, 1.0, 0.2534], ["H", 0.1667, 0.1667, 0.2534], ["H", 0.3333, 0.5, 0.2534], ["H", 0.5, 0.8333, 0.2534], ["H", 0.6667, 0.6667, 0.2534], ["H", 0.6667, 0.1667, 0.2534], ["H", 0.8333, 0.5, 0.2534], ["H", 0.0, 0.8333, 0.2534], ["H", 1.0, 0.3333, 0.2534], ["N", 0.6943, 0.8371, 0.6279], ["O", 0.8497, 0.4812, 0.6735], ["O", 0.5832, 0.3257, 0.9081], ["O", 0.0965, 0.605, 0.8309], ["O", 0.1488, 0.3215, 0.9648], ["O", 0.9732, 0.825, 0.9111], ["Nb", 0.0623, 0.2915, 0.6554], ["O", 0.8064, 0.1399, 0.9594], ["N", 0.3723, 0.1582, 0.866], ["N", 0.2186, 0.1941, 0.9144], ["Nb", 0.1001, 0.4577, 0.8519], ["N", 0.8101, 0.6453, 0.7962], ["Nb", 0.8024, 0.0913, 0.9223], ["O", 0.6675, 0.9267, 0.7993], ["O", 0.5914, 0.3504, 0.7935], ["Nb", 0.1827, 0.6676, 0.7949], ["Nb", 0.7747, 0.2016, 0.7076], ["O", 0.5406, 0.0627, 0.6245], ["Nb", 0.0194, 0.6551, 0.9371], ["Si", 0.369, 0.6158, 0.8964], ["Si", 0.762, 0.181, 0.8612], ["O", 0.664, 0.6915, 0.683], ["O", 0.2915, 0.6371, 0.7674], ["O", 0.6763, 0.3428, 0.629], ["O", 0.3406, 0.0474, 0.8126], ["O", 0.1921, 0.3169, 0.6244], ["O", 0.3314, 0.7519, 0.6288], ["N", 0.1504, 0.4822, 0.6616], ["O", 0.5965, 0.1071, 0.7819], ["Nb", 0.0443, 0.5406, 0.6818], ["O", 0.0667, 0.0613, 0.8711], ["N", 0.1797, 0.8503, 0.9567], ["N", 0.3584, 0.1811, 0.6291], ["O", 0.9813, 0.1978, 0.9082], ["O", 0.9359, 0.9375, 0.7801], ["O", 0.7599, 0.6993, 0.87], ["Si", 0.693, 0.4489, 0.9297], ["Nb", 0.621, 0.264, 0.761], ["Nb", 0.9503, 0.8551, 0.8694], ["O", 0.5551, 0.5146, 0.7578], ["N", 0.3033, 0.1658, 0.9633], ["O", 0.5129, 0.6503, 0.7935], ["Nb", 0.4974, 0.1438, 0.6532], ["O", 0.4898, 0.9747, 0.9606], ["Si", 0.1108, 0.2018, 0.8905], ["O", 0.3268, 0.6915, 0.9634], ["O", 0.4901, 0.5904, 0.8835], ["O", 0.2834, 0.3799, 0.7755], ["Nb", 0.4926, 0.0227, 0.8148], ["Nb", 0.6583, 0.6658, 0.6451], ["O", 0.2214, 0.2161, 0.8204], ["Nb", 0.8611, 0.0216, 0.8096], ["O", 0.1291, 0.799, 0.7878], ["Si", 0.9774, 0.436, 0.7474], ["O", 0.0137, 0.5195, 0.7767], ["N", 0.3996, 0.8193, 0.8128], ["Nb", 0.508, 0.1495, 0.89], ["N", 0.5942, 0.1286, 0.8486], ["Nb", 0.794, 0.7746, 0.9368], ["O", 0.9004, 0.3434, 0.8595], ["N", 0.7038, 0.1423, 0.8963], ["Nb", 0.64, 0.848, 0.7017], ["Si", 0.5327, 0.7821, 0.8121], ["O", 0.0066, 0.2004, 0.7969], ["Nb", 0.3496, 0.83, 0.9391], ["Si", 0.2568, 0.8225, 0.6467], ["Si", 0.6017, 0.6429, 0.8583], ["O", 0.5059, 0.8359, 0.6822], ["Nb", 0.4082, 0.5612, 0.7529], ["N", 0.9552, 0.2751, 0.6926], ["O", 0.3571, 0.9684, 0.6647], ["O", 0.8084, 0.976, 0.6753], ["O", 0.2934, 0.4887, 0.9188], ["O", 0.6741, 0.3856, 0.9607], ["O", 0.3765, 0.0112, 0.9129], ["O", 0.4564, 0.4625, 0.9633], ["N", 0.185, 0.2526, 0.6766], ["O", 0.0191, 0.5352, 0.9633], ["O", 0.958, 0.4948, 0.6266], ["Nb", 0.3522, 0.3151, 0.6517], ["O", 0.054, 0.5478, 0.7215], ["O", 0.1169, 0.1293, 0.732], ["O", 0.8612, 0.1474, 0.6307], ["O", 0.0351, 0.328, 0.7466], ["O", 0.4909, 0.1972, 0.7364], ["O", 0.8523, 0.5159, 0.9177], ["O", 0.6712, 0.5884, 0.9264], ["O", 0.6485, 0.18, 0.6797], ["O", 0.7822, 0.9157, 0.9124], ["O", 0.1613, 0.8546, 0.6261], ["O", 0.7122, 0.0269, 0.7232], ["O", 0.88, 0.6993, 0.9622], ["O", 0.5388, 0.7271, 0.733], ["Nb", 0.1314, 0.2781, 0.7182], ["Nb", 0.1803, 0.0294, 0.9408], ["N", 0.8876, 0.8967, 0.8317], ["O", 0.4805, 0.3033, 0.6743], ["O", 0.9758, 0.9974, 0.6298], ["O", 0.0062, 0.9868, 0.9589], ["O", 0.823, 0.097, 0.8434], ["Nb", 0.6163, 0.5319, 0.7961], ["Nb", 0.9656, 0.8177, 0.8023], ["Nb", 0.2306, 0.076, 0.8414], ["O", 0.1474, 0.323, 0.868], ["O", 0.4847, 0.5032, 0.6307], ["O", 0.4348, 0.7708, 0.91], ["O", 0.3106, 0.4521, 0.7216], ["N", 0.0855, 0.8595, 0.8453], ["N", 0.7965, 0.6241, 0.6305], ["Nb", 0.2957, 0.353, 0.9428], ["O", 0.5828, 0.7647, 0.8432], ["N", 0.7992, 0.3356, 0.7394], ["O", 0.6961, 0.809, 0.9635], ["O", 0.5659, 0.521, 0.8355], ["Si", 0.817, 0.4842, 0.6401], ["Si", 0.8341, 0.9887, 0.6419], ["Si", 0.175, 0.3078, 0.8004], ["O", 0.1803, 0.4408, 0.8176], ["O", 0.2502, 0.593, 0.8731], ["O", 0.1667, 0.6964, 0.9146], ["O", 0.1515, 0.7261, 0.6722]]}, "structure_after_r2scan": {"lattice_angstrom": [[9.567, 5.524, 0.0], [-9.567, 5.524, 0.0], [0.0, 0.0, 47.551]], "sites_fractional": [["Ga", 0.9959, 0.5017, 0.589], ["Ga", 0.1628, 0.8347, 0.5891], ["Ga", 0.9976, 0.9989, 0.5914], ["Ga", 0.1681, 0.3339, 0.5881], ["Ga", 0.3299, 0.6806, 0.5931], ["Ga", 0.3296, 0.1618, 0.5898], ["Ga", 0.4932, 0.4977, 0.5887], ["Ga", 0.6659, 0.8341, 0.5882], ["Ga", 0.5027, 0.0045, 0.5878], ["Ga", 0.6651, 0.3323, 0.5893], ["Ga", 0.83, 0.6644, 0.5904], ["Ga", 0.8344, 0.1654, 0.5912], ["N", 0.1627, 0.6669, 0.5764], ["N", 0.3331, 0.9996, 0.5755], ["N", 0.1643, 0.1634, 0.5762], ["N", 0.3318, 0.5095, 0.5777], ["N", 0.4992, 0.8353, 0.5766], ["N", 0.4974, 0.3329, 0.5766], ["N", 0.6621, 0.6633, 0.5763], ["N", 0.8333, 0.0019, 0.5759], ["N", 0.6737, 0.1715, 0.5758], ["N", 0.8291, 0.4996, 0.5754], ["N", 0.994, 0.8323, 0.5768], ["N", 0.999, 0.3337, 0.5775], ["Ga", 0.1667, 0.6667, 0.5356], ["Ga", 0.3332, 0.0001, 0.5351], ["Ga", 0.166, 0.1651, 0.5354], ["Ga", 0.3333, 0.5026, 0.5359], ["Ga", 0.4993, 0.8329, 0.5355], ["Ga", 0.4998, 0.3331, 0.5354], ["Ga", 0.6666, 0.666, 0.5353], ["Ga", 0.8341, 0.0009, 0.5354], ["Ga", 0.6686, 0.1678, 0.5352], ["Ga", 0.8327, 0.5002, 0.5351], ["Ga", 0.9988, 0.8333, 0.5358], ["Ga", 0.999, 0.3329, 0.5358], ["N", 0.0, 0.5, 0.522], ["N", 0.1667, 0.8333, 0.522], ["N", 0.0, 0.0, 0.522], ["N", 0.1667, 0.3333, 0.522], ["N", 0.3333, 0.6667, 0.522], ["N", 0.3333, 0.1667, 0.522], ["N", 0.5, 0.5, 0.522], ["N", 0.6667, 0.8333, 0.522], ["N", 0.5, 0.0, 0.522], ["N", 0.6667, 0.3333, 0.522], ["N", 0.8333, 0.6667, 0.522], ["N", 0.8333, 0.1667, 0.522], ["Ga", 0.0, 0.5, 0.4808], ["Ga", 0.1667, 0.8333, 0.4808], ["Ga", 0.0, 0.0, 0.4808], ["Ga", 0.1667, 0.3333, 0.4808], ["Ga", 0.3333, 0.6667, 0.4808], ["Ga", 0.3333, 0.1667, 0.4808], ["Ga", 0.5, 0.5, 0.4808], ["Ga", 0.6667, 0.8333, 0.4808], ["Ga", 0.5, 0.0, 0.4808], ["Ga", 0.6667, 0.3333, 0.4808], ["Ga", 0.8333, 0.6667, 0.4808], ["Ga", 0.8333, 0.1667, 0.4808], ["N", 0.1667, 0.6667, 0.4674], ["N", 0.3333, 1.0, 0.4674], ["N", 0.1667, 0.1667, 0.4674], ["N", 0.3333, 0.5, 0.4674], ["N", 0.5, 0.8333, 0.4674], ["N", 0.5, 0.3333, 0.4674], ["N", 0.6667, 0.6667, 0.4674], ["N", 0.8333, 1.0, 0.4674], ["N", 0.6667, 0.1667, 0.4674], ["N", 0.8333, 0.5, 0.4674], ["N", 0.0, 0.8333, 0.4674], ["N", 1.0, 0.3333, 0.4674], ["Ga", 0.1667, 0.6667, 0.4262], ["Ga", 0.3333, 1.0, 0.4262], ["Ga", 0.1667, 0.1667, 0.4262], ["Ga", 0.3333, 0.5, 0.4262], ["Ga", 0.5, 0.8333, 0.4262], ["Ga", 0.5, 0.3333, 0.4262], ["Ga", 0.6667, 0.6667, 0.4262], ["Ga", 0.8333, 1.0, 0.4262], ["Ga", 0.6667, 0.1667, 0.4262], ["Ga", 0.8333, 0.5, 0.4262], ["Ga", 0.0, 0.8333, 0.4262], ["Ga", 1.0, 0.3333, 0.4262], ["N", 0.0, 0.5, 0.4127], ["N", 0.1667, 0.8333, 0.4127], ["N", 0.0, 0.0, 0.4127], ["N", 0.1667, 0.3333, 0.4127], ["N", 0.3333, 0.6667, 0.4127], ["N", 0.3333, 0.1667, 0.4127], ["N", 0.5, 0.5, 0.4127], ["N", 0.6667, 0.8333, 0.4127], ["N", 0.5, 0.0, 0.4127], ["N", 0.6667, 0.3333, 0.4127], ["N", 0.8333, 0.6667, 0.4127], ["N", 0.8333, 0.1667, 0.4127], ["Ga", 0.0, 0.5, 0.3716], ["Ga", 0.1667, 0.8333, 0.3716], ["Ga", 0.0, 0.0, 0.3716], ["Ga", 0.1667, 0.3333, 0.3716], ["Ga", 0.3333, 0.6667, 0.3716], ["Ga", 0.3333, 0.1667, 0.3716], ["Ga", 0.5, 0.5, 0.3716], ["Ga", 0.6667, 0.8333, 0.3716], ["Ga", 0.5, 0.0, 0.3716], ["Ga", 0.6667, 0.3333, 0.3716], ["Ga", 0.8333, 0.6667, 0.3716], ["Ga", 0.8333, 0.1667, 0.3716], ["N", 0.1667, 0.6667, 0.3581], ["N", 0.3333, 1.0, 0.3581], ["N", 0.1667, 0.1667, 0.3581], ["N", 0.3333, 0.5, 0.3581], ["N", 0.5, 0.8333, 0.3581], ["N", 0.5, 0.3333, 0.3581], ["N", 0.6667, 0.6667, 0.3581], ["N", 0.8333, 1.0, 0.3581], ["N", 0.6667, 0.1667, 0.3581], ["N", 0.8333, 0.5, 0.3581], ["N", 0.0, 0.8333, 0.3581], ["N", 1.0, 0.3333, 0.3581], ["H", 0.3333, 1.0, 0.3367], ["H", 0.1667, 0.1667, 0.3367], ["H", 0.3333, 0.5, 0.3367], ["H", 0.5, 0.8333, 0.3367], ["H", 0.6667, 0.6667, 0.3367], ["H", 0.6667, 0.1667, 0.3367], ["H", 0.8333, 0.5, 0.3367], ["H", 0.0, 0.8333, 0.3367], ["H", 1.0, 0.3333, 0.3367], ["Ga", 0.0041, 0.5032, 0.0013], ["Ga", 0.1714, 0.8359, 0.998], ["Ga", 0.0038, 0.0006, 0.9993], ["Ga", 0.1648, 0.3317, 0.0034], ["Ga", 0.3345, 0.6675, 0.0018], ["Ga", 0.3362, 0.1673, 0.0025], ["Ga", 0.4986, 0.496, 0.0013], ["Ga", 0.6702, 0.8299, 0.0007], ["Ga", 0.5027, 0.9988, 0.9995], ["Ga", 0.669, 0.3387, 0.9982], ["Ga", 0.8402, 0.6682, 0.0013], ["Ga", 0.8318, 0.1639, 0.9982], ["N", 0.1694, 0.6706, 0.0143], ["N", 0.3373, 0.9991, 0.0137], ["N", 0.1659, 0.165, 0.015], ["N", 0.3334, 0.5006, 0.0145], ["N", 0.5061, 0.8335, 0.0137], ["N", 0.5039, 0.3331, 0.0144], ["N", 0.6686, 0.6621, 0.0136], ["N", 0.8363, 0.0004, 0.0126], ["N", 0.6683, 0.1695, 0.0117], ["N", 0.8355, 0.5001, 0.0137], ["N", 0.0057, 0.8364, 0.0137], ["N", 0.9956, 0.3313, 0.0132], ["Ga", 0.1669, 0.6681, 0.0548], ["Ga", 0.3334, 0.9989, 0.0544], ["Ga", 0.166, 0.1655, 0.0553], ["Ga", 0.3337, 0.5006, 0.0552], ["Ga", 0.5011, 0.8338, 0.0546], ["Ga", 0.5011, 0.3333, 0.0549], ["Ga", 0.667, 0.666, 0.0547], ["Ga", 0.8344, 0.0006, 0.0541], ["Ga", 0.6668, 0.1675, 0.0535], ["Ga", 0.833, 0.4997, 0.0545], ["Ga", 0.0017, 0.8344, 0.0544], ["Ga", 0.9983, 0.3328, 0.0545], ["N", 0.0, 0.5, 0.0681], ["N", 0.1667, 0.8333, 0.0681], ["N", 0.0, 0.0, 0.0681], ["N", 0.1667, 0.3333, 0.0681], ["N", 0.3333, 0.6667, 0.0681], ["N", 0.3333, 0.1667, 0.0681], ["N", 0.5, 0.5, 0.0681], ["N", 0.6667, 0.8333, 0.0681], ["N", 0.5, 0.0, 0.0681], ["N", 0.6667, 0.3333, 0.0681], ["N", 0.8333, 0.6667, 0.0681], ["N", 0.8333, 0.1667, 0.0681], ["Ga", 0.0, 0.5, 0.1092], ["Ga", 0.1667, 0.8333, 0.1092], ["Ga", 0.0, 0.0, 0.1092], ["Ga", 0.1667, 0.3333, 0.1092], ["Ga", 0.3333, 0.6667, 0.1092], ["Ga", 0.3333, 0.1667, 0.1092], ["Ga", 0.5, 0.5, 0.1092], ["Ga", 0.6667, 0.8333, 0.1092], ["Ga", 0.5, 0.0, 0.1092], ["Ga", 0.6667, 0.3333, 0.1092], ["Ga", 0.8333, 0.6667, 0.1092], ["Ga", 0.8333, 0.1667, 0.1092], ["N", 0.1667, 0.6667, 0.1227], ["N", 0.3333, 1.0, 0.1227], ["N", 0.1667, 0.1667, 0.1227], ["N", 0.3333, 0.5, 0.1227], ["N", 0.5, 0.8333, 0.1227], ["N", 0.5, 0.3333, 0.1227], ["N", 0.6667, 0.6667, 0.1227], ["N", 0.8333, 1.0, 0.1227], ["N", 0.6667, 0.1667, 0.1227], ["N", 0.8333, 0.5, 0.1227], ["N", 0.0, 0.8333, 0.1227], ["N", 1.0, 0.3333, 0.1227], ["Ga", 0.1667, 0.6667, 0.1639], ["Ga", 0.3333, 1.0, 0.1639], ["Ga", 0.1667, 0.1667, 0.1639], ["Ga", 0.3333, 0.5, 0.1639], ["Ga", 0.5, 0.8333, 0.1639], ["Ga", 0.5, 0.3333, 0.1639], ["Ga", 0.6667, 0.6667, 0.1639], ["Ga", 0.8333, 1.0, 0.1639], ["Ga", 0.6667, 0.1667, 0.1639], ["Ga", 0.8333, 0.5, 0.1639], ["Ga", 0.0, 0.8333, 0.1639], ["Ga", 1.0, 0.3333, 0.1639], ["N", 0.0, 0.5, 0.1773], ["N", 0.1667, 0.8333, 0.1773], ["N", 0.0, 0.0, 0.1773], ["N", 0.1667, 0.3333, 0.1773], ["N", 0.3333, 0.6667, 0.1773], ["N", 0.3333, 0.1667, 0.1773], ["N", 0.5, 0.5, 0.1773], ["N", 0.6667, 0.8333, 0.1773], ["N", 0.5, 0.0, 0.1773], ["N", 0.6667, 0.3333, 0.1773], ["N", 0.8333, 0.6667, 0.1773], ["N", 0.8333, 0.1667, 0.1773], ["Ga", 0.0, 0.5, 0.2185], ["Ga", 0.1667, 0.8333, 0.2185], ["Ga", 0.0, 0.0, 0.2185], ["Ga", 0.1667, 0.3333, 0.2185], ["Ga", 0.3333, 0.6667, 0.2185], ["Ga", 0.3333, 0.1667, 0.2185], ["Ga", 0.5, 0.5, 0.2185], ["Ga", 0.6667, 0.8333, 0.2185], ["Ga", 0.5, 0.0, 0.2185], ["Ga", 0.6667, 0.3333, 0.2185], ["Ga", 0.8333, 0.6667, 0.2185], ["Ga", 0.8333, 0.1667, 0.2185], ["N", 0.1667, 0.6667, 0.2319], ["N", 0.3333, 1.0, 0.2319], ["N", 0.1667, 0.1667, 0.2319], ["N", 0.3333, 0.5, 0.2319], ["N", 0.5, 0.8333, 0.2319], ["N", 0.5, 0.3333, 0.2319], ["N", 0.6667, 0.6667, 0.2319], ["N", 0.8333, 1.0, 0.2319], ["N", 0.6667, 0.1667, 0.2319], ["N", 0.8333, 0.5, 0.2319], ["N", 0.0, 0.8333, 0.2319], ["N", 1.0, 0.3333, 0.2319], ["H", 0.3333, 1.0, 0.2534], ["H", 0.1667, 0.1667, 0.2534], ["H", 0.3333, 0.5, 0.2534], ["H", 0.5, 0.8333, 0.2534], ["H", 0.6667, 0.6667, 0.2534], ["H", 0.6667, 0.1667, 0.2534], ["H", 0.8333, 0.5, 0.2534], ["H", 0.0, 0.8333, 0.2534], ["H", 1.0, 0.3333, 0.2534], ["N", 0.6892, 0.8326, 0.6276], ["O", 0.8483, 0.4847, 0.6738], ["O", 0.5895, 0.3137, 0.9078], ["O", 0.1031, 0.5948, 0.8311], ["O", 0.1517, 0.3146, 0.9648], ["O", 0.9716, 0.8076, 0.9124], ["Nb", 0.0522, 0.2807, 0.6577], ["O", 0.8084, 0.1332, 0.9592], ["N", 0.3769, 0.1382, 0.8661], ["N", 0.2254, 0.1884, 0.9146], ["Nb", 0.1044, 0.4458, 0.8522], ["N", 0.8114, 0.626, 0.7989], ["Nb", 0.8064, 0.0795, 0.9224], ["O", 0.665, 0.921, 0.8011], ["O", 0.5893, 0.3332, 0.7957], ["Nb", 0.1859, 0.6565, 0.7954], ["Nb", 0.7627, 0.1847, 0.7086], ["O", 0.5386, 0.0626, 0.6243], ["Nb", 0.0223, 0.6543, 0.9362], ["Si", 0.3718, 0.6076, 0.8967], ["Si", 0.7696, 0.1697, 0.8601], ["O", 0.6579, 0.6745, 0.6828], ["O", 0.2908, 0.6142, 0.7677], ["O", 0.6789, 0.3417, 0.6292], ["O", 0.3424, 0.0289, 0.8131], ["O", 0.1871, 0.3209, 0.626], ["O", 0.3292, 0.747, 0.6293], ["N", 0.1323, 0.4695, 0.6661], ["O", 0.5917, 0.0957, 0.7799], ["Nb", 0.042, 0.5501, 0.6837], ["O", 0.072, 0.0464, 0.8724], ["N", 0.1841, 0.8472, 0.957], ["N", 0.3539, 0.1777, 0.6291], ["O", 0.9853, 0.1847, 0.9087], ["O", 0.9244, 0.9126, 0.7802], ["O", 0.7607, 0.6871, 0.8702], ["Si", 0.6968, 0.4372, 0.9294], ["Nb", 0.6201, 0.2597, 0.7609], ["Nb", 0.9523, 0.8401, 0.8699], ["O", 0.5594, 0.496, 0.7589], ["N", 0.3093, 0.1635, 0.9637], ["O", 0.5211, 0.6417, 0.7933], ["Nb", 0.499, 0.1453, 0.6534], ["O", 0.4922, 0.9684, 0.9612], ["Si", 0.1145, 0.1895, 0.8906], ["O", 0.3286, 0.6856, 0.9636], ["O", 0.4937, 0.5814, 0.8847], ["O", 0.2942, 0.365, 0.7775], ["Nb", 0.4983, 0.0105, 0.8135], ["Nb", 0.6528, 0.6606, 0.645], ["O", 0.2294, 0.2046, 0.8224], ["Nb", 0.8641, 0.0072, 0.8091], ["O", 0.1286, 0.7847, 0.7884], ["Si", 0.9772, 0.4243, 0.7485], ["O", 0.0143, 0.5052, 0.7781], ["N", 0.398, 0.8024, 0.812], ["Nb", 0.5196, 0.1384, 0.8896], ["N", 0.6023, 0.1152, 0.8473], ["Nb", 0.7897, 0.7596, 0.9364], ["O", 0.9047, 0.3339, 0.8592], ["N", 0.7106, 0.13, 0.8952], ["Nb", 0.6337, 0.8323, 0.7018], ["Si", 0.5338, 0.7694, 0.8123], ["O", 0.0159, 0.1835, 0.7968], ["Nb", 0.3539, 0.8249, 0.9391], ["Si", 0.2591, 0.8226, 0.6471], ["Si", 0.602, 0.6307, 0.8589], ["O", 0.4988, 0.8169, 0.682], ["Nb", 0.4084, 0.5431, 0.7535], ["N", 0.9402, 0.2408, 0.6944], ["O", 0.3615, 0.9688, 0.6648], ["O", 0.8026, 0.9595, 0.6754], ["O", 0.2939, 0.4817, 0.9193], ["O", 0.6772, 0.374, 0.9604], ["O", 0.3925, 0.0022, 0.9129], ["O", 0.4598, 0.4591, 0.9638], ["N", 0.1783, 0.2404, 0.677], ["O", 0.0223, 0.5376, 0.9634], ["O", 0.96, 0.4997, 0.6268], ["Nb", 0.3458, 0.31, 0.6518], ["O", 0.047, 0.5412, 0.7231], ["O", 0.1131, 0.1141, 0.7336], ["O", 0.8563, 0.1414, 0.6317], ["O", 0.0417, 0.322, 0.7472], ["O", 0.4983, 0.1926, 0.7346], ["O", 0.8565, 0.5072, 0.9178], ["O", 0.669, 0.5729, 0.9264], ["O", 0.6488, 0.1793, 0.6793], ["O", 0.7883, 0.9048, 0.9119], ["O", 0.1621, 0.8528, 0.6265], ["O", 0.6957, 0.0072, 0.7235], ["O", 0.8796, 0.694, 0.9625], ["O", 0.5366, 0.7067, 0.7327], ["Nb", 0.1269, 0.2607, 0.7191], ["Nb", 0.1853, 0.0269, 0.9414], ["N", 0.8921, 0.8876, 0.8322], ["O", 0.4793, 0.3046, 0.6738], ["O", 0.9723, 0.994, 0.6298], ["O", 0.0135, 0.9868, 0.9597], ["O", 0.8356, 0.0886, 0.8435], ["Nb", 0.6146, 0.5139, 0.7976], ["Nb", 0.964, 0.8, 0.8032], ["Nb", 0.2342, 0.0587, 0.8419], ["O", 0.1507, 0.3116, 0.8686], ["O", 0.4809, 0.5002, 0.6301], ["O", 0.4384, 0.7622, 0.9105], ["O", 0.3109, 0.4319, 0.7226], ["N", 0.0863, 0.841, 0.8467], ["N", 0.7928, 0.6217, 0.6302], ["Nb", 0.2996, 0.3478, 0.9431], ["O", 0.5832, 0.7518, 0.8435], ["N", 0.7997, 0.3213, 0.7408], ["O", 0.696, 0.8016, 0.963], ["O", 0.5626, 0.506, 0.8366], ["Si", 0.818, 0.4856, 0.6403], ["Si", 0.829, 0.9812, 0.6422], ["Si", 0.1823, 0.2928, 0.8019], ["O", 0.1831, 0.4243, 0.8185], ["O", 0.2555, 0.5846, 0.873], ["O", 0.1721, 0.6955, 0.9145], ["O", 0.1576, 0.7324, 0.6735]]}, "definitions": "The barrier for holes is the channel's valence edge less the insulator's, and that for electrons is the insulator's conduction edge less the channel's. By our own rule, the glass's valence edge passes over one filled level for every 20 anions, which in oxides usually puts it 0.2 to 0.7 eV under the highest, and with nitrogen can put it further. Its conduction edge passes over up to as many empty levels that are spread over fewer than ten atoms.", "run_times": ["r²SCAN and HSE06 on the channel's crystal (4 atoms): 11 s on 16 vCPUs (Intel Xeon).", "melt, quench and vibrations of the glass with PET-MAD, 6 runs (107 atoms): 812 to 2,310 s each on 4 vCPUs (AMD EPYC, Intel Xeon).", "r²SCAN relaxation of the glass in the DFT code, 6 runs (107 atoms): 231 to 570 s each on 16 vCPUs (AMD EPYC, Intel Xeon).", "levels of the glass in the DFT code, once with HSE06 and twice with dielectric-dependent PBE0, 6 runs (107 atoms): 359 to 944 s each on 16 vCPUs (AMD EPYC, Intel Xeon).", "melt and quench of the insulator on the channel with PET-MAD, 10 runs (289 atoms): 555 to 2,943 s each on 16 vCPUs (AMD EPYC, Intel Xeon).", "r²SCAN relaxation of the stack in the DFT code, 10 runs (379 atoms): 423 to 1,309 s each on 16 vCPUs (AMD EPYC, Intel Xeon)."]}